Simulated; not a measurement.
{"formula": "CaAg", "space_group": "Pm-3m", "property": "plasma frequency and Fermi velocity", "method": {"name": "r²SCAN", "program": "The DFT code and BoltzTraP2 26.3.1", "known_error": "In our tests on 28 metals, its plasma frequencies missed the measured ones by 13% in the median and were mostly too high, most of all in the magnets Fe and FeSn, at 1.7 and 2.6 times the measured."}, "notes": ["BoltzTraP2 interpolated the bands from 910 irreducible k-points. The sums over the Fermi surface are at 300 K, without spin–orbit coupling. The plasma frequency is Drude's, unscreened. All electrons are taken to have one mean free path λ, which isn't calculated. Correlations that make electrons heavier are left out."], "caution": "The crystal's structure or ground state is in some doubt; see the notes after the results.", "structure": {"cell": {"a": 3.686}, "sites": [["Ca", "1a", 0, 0, 0], ["Ag", "1b", 0.5, 0.5, 0.5]], "relaxed_in": "r²SCAN", "starting_structure": "a calculated one from the Alexandria database"}, "values": {"plasma_frequency_eV": 6.6, "rms_fermi_velocity_1e5_m_per_s": 7.31, "resistivity_times_mean_free_path_1e-16_ohm_m2": 9.24}, "ground_state": {"method": "r²SCAN", "program": "dft", "energy_above_hull_meV_per_atom": 30, "magnetic_order": "none"}, "notes_on_the_results": {"notes": ["On their own k-mesh, these sums have 0.78 states per eV and atom at the Fermi level.", "The remaining notes are on the crystal's structure and ground state.", "The crystal lies 30 meV per atom above another structure of this formula, one built by analogy with a form of SrAg, in space group Pnma.", "Another structure of this formula, a measured one (COD 1509163) in space group Cmcm, lies 29 meV per atom below the crystal."]}, "run_times": {"this_property": ["r²SCAN single point with band energies, 7 runs (2 atoms, 864 k-points): from 6 s (bands at 70 k-points) to 11 s (bands at 910 k-points) on 4 vCPUs (Intel Xeon), summing to 57 s.", "BoltzTraP2, band interpolation and Boltzmann transport, 4 runs (2 atoms, 3 bands): from 8 s (70 irreducible k-points) to 16 s (910 irreducible k-points) on 4 vCPUs (Intel Xeon), summing to 42 s.", "Together these used 6.6 vCPU-minutes."]}}